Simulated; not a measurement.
{"formula": "YF3", "space_group": "Pnma", "property": "relaxed structure and ground state", "method": {"name": "r²SCAN+D4", "program": "dft", "in_general": "The crystal is relaxed with density functional theory in a plane-wave PAW code, using r²SCAN+D4, with spin. That is r²SCAN, a meta-GGA functional, with the D4 correction for dispersion forces. DFT starts from a learned potential's guess (PET-MAD or PET-OMat) where that lies near the starting structure, and from the starting structure too where the guess goes far. A few collinear magnetic orders are tried wherever a moment survives, and the relaxation keeps the starting symmetry unless such an order lowers it. All this is at 0 K, for perfectly ordered crystals, without zero-point energy, spin–orbit coupling or a Hubbard U. D4 adds an attraction between pairs of atoms, whose strength goes by their elements, their numbers of neighbours and their estimated charges, and a term for triples. For many elements the pairs' strength can change abruptly with the number of neighbours, which put steps of up to 40 meV per atom in the energies of their measured crystals as we scaled the cells. Such steps turned up with Be, Na, Mg, K, Ca, Cr, Mn, Fe, Co, Ni, Rb, Sr, Tc, Ru, Pd, In, Sn, Cs, Ba, Eu, Re, Os, Tl and Pb, though seldom with some of them. Smaller ones, of up to about 7 meV per atom, also turned up with some of the other elements, most often Mo and W."}, "values": {"volume_Å3_per_atom": 11.9, "density_g_per_cm3": 5.09, "formation_energy_eV_per_atom": -4.52, "band_gap_eV": 8.71, "least_direct_gap_eV": 8.71, "magnetic_order": "none"}, "structure": {"cell": {"a": 6.373, "b": 6.851, "c": 4.361}, "sites": [["Y", "4c", 0.131, 0.25, 0.0625], ["F", "4c", 0.4778, 0.25, 0.9129], ["F", "8d", 0.1655, 0.5632, 0.8807]], "relaxed_in": "r²SCAN+D4", "starting_structure": "a measured one from the Crystallography Open Database", "before_relaxation": {"space_group": "Pnma", "cell": {"a": 6.353, "b": 6.85, "c": 4.393}, "sites": [["Y", "4c", 0.134, 0.25, 0.059], ["F", "4c", 0.472, 0.25, 0.899], ["F", "8d", 0.165, 0.56, 0.863]]}}, "measured": ["Measured at an unlisted temperature: a = 6.353 Å, b = 6.850 Å and c = 4.393 Å (Zalkin and Templeton, Journal of the American Chemical Society 75, 2453, 1953; COD 4124705). The relaxed volume is 0.4% smaller. In the measured cell, the relaxed fractional coordinates put every atom within 0.09 Å of its measured place."], "notes_on_the_results": {"notes": ["Relaxed YF₃: space group Pnma, 16 atoms in the primitive cell, 11.90 Å³ per atom, 5.09 g/cm³", "Neighbours: Y has 9 F (3 at 2.29, 5 at 2.30 and 1 at 2.49 Å). F1 has 3 Y (1 at 2.29, 1 at 2.30 and 1 at 2.49 Å). F2 has 3 Y (1 at 2.29 and 2 at 2.30 Å). The shortest Y–Y distance is 3.58 Å.", "Formation energy: −4.520 eV per atom, from hcp Y (space group P6_3/mmc, ferromagnetic in r²SCAN+D4, unlike the real metal; the moments lower it by about 40 meV per atom) and F₂ molecules.", "Magnetism: no moments survive from a start with parallel spins.", "Band gap (r²SCAN+D4): 8.71 eV, direct, at a point near k = (0, 0, 0.48). Here k is in the reciprocal axes of the conventional cell."]}, "run_times": {"this_calculation": ["r²SCAN+D4 single point, 2 runs (16 atoms): 15 s (48 k-points, spin-polarised) and 15 s (192 k-points) on 4 vCPUs (Intel Xeon).", "r²SCAN+D4 relaxation (16 atoms, 48 k-points, 5 steps): 14 s on 4 vCPUs (Intel Xeon).", "r²SCAN+D4 single point with band energies (16 atoms, 48 k-points, bands at 87 k-points): 4 s on 16 vCPUs (AMD EPYC).", "r²SCAN+D4 single point with band energies, 2 runs (16 atoms, 48 k-points): 7 s (bands at 10 k-points) and 11 s (bands at 22 k-points) on 4 vCPUs (Intel Xeon).", "Together these used 5.2 vCPU-minutes."]}}